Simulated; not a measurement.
{"formula": "Ca2CrHfO6", "space_group": "P2_1/c", "property": "magnetic ground state among collinear orders", "method": {"name": "r²SCAN+U (U = 1 eV on Cr)", "program": "dft", "known_error": "On oxides and halides with a U in our tests, it told rightly whether a magnet has a net moment or is an antiferromagnet in 158 of 184, missed measured ordered moments by 0.3 μB on average, and gave an order to 10 of 11 that really have none. Its competing phases and elements may have used one too. Put on one zero, their energies agreed within 0.13 meV per atom in nine of ten, but about one magnetic run in fifty ended in another state."}, "notes": ["The moments are spins alone, and a site's is that within a sphere whose radius is about 0.4 of its atom's shortest bond.", "The values with spin–orbit coupling rest on a further run, with no atom moved and the spins started along c. All the others leave it out."], "caution": "Some of these results are doubtful; see the notes after them.", "structure": {"cell": {"a": 5.425, "b": 5.566, "c": 9.377, "beta": 125}, "sites": [["Ca", "4e", 0.237, 0.0467, 0.7489], ["Cr", "2a", 0, 0, 0], ["Hf", "2d", 0.5, 0, 0.5], ["O", "4e", 0.1528, 0.2133, 0.4521], ["O", "4e", 0.2375, 0.6982, 0.4563], ["O", "4e", 0.3243, 0.0249, 0.2382]], "relaxed_in": "r²SCAN+U (U = 1 eV on Cr)", "starting_structure": "a calculated one from the Alexandria database"}, "values": {"magnetic_order": "ferromagnetic", "kind_of_order_is_decided_in_this_method": true, "net_moment_μB_per_formula_unit": 2.0, "magnetisation_T": 0.2, "site_moments_μB": {"Cr": 1.71}, "with_spin_orbit": {"sizes_of_spin_moments_μB": {"Cr": 1.71}, "net_spin_moment_μB_per_formula_unit": 2.0}, "without_it_on_the_same_k_points": {"sizes_of_spin_moments_μB": {"Cr": 1.71}, "net_spin_moment_μB_per_formula_unit": 2.0}, "list_of_orders": [{"order": "parallel spins", "energy_meV_per_magnetic_atom": 0}, {"order": "spins opposed in half of the Cr–Cr pairs at 5.43 Å, none at 5.45 Å and none at 5.57 Å", "energy_meV_per_magnetic_atom": 3.0}, {"order": "spins opposed in none of the Cr–Cr pairs at 5.43 Å, half at 5.45 Å and all at 5.57 Å", "energy_meV_per_magnetic_atom": 5.9}, {"order": "spins opposed in all of the Cr–Cr pairs at 5.43 Å, none at 5.45 Å and none at 5.57 Å", "energy_meV_per_magnetic_atom": 6.0}]}, "ground_state": {"method": "r²SCAN+U", "program": "dft", "energy_above_hull_meV_per_atom": 42}, "notes_on_the_results": {"notes": ["By their coarse meshes of k-points, the list's energies can be several meV off.", "This is the lowest state found from ten collinear starts. The list's distances and energies, per Cr, are from rougher runs with fewer k-points, on the structure relaxed from parallel spins. With the full k-points, and relaxed only where that promised a gain, the best other state of short period lies 6.0 meV per Cr higher. An order that turns over less often, as with two layers up and two down, lies closer to parallel spins, at +3.0 meV per Cr with the full k-points, but isn't counted as the best other state. The list leaves out further states, from +6.6 up.", "The electrons with a U may settle in several states, and this is the lowest that a search found in this cell.", "In our tests on oxides of tetravalent or pentavalent Cr, so narrow a gap in r²SCAN with a U was typically a quarter of HSE06's. So it may be several times too narrow, though the only one that we could set against measurement was too wide."]}}